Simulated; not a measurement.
{"material": "amorphous Zr₀.₉Zn₀.₁O₁.₃₈N₀.₃₅ on Si", "family": "amorphous insulators on silicon, germanium and other cubic channels", "design": {"channel": "Si", "host": "Zr", "guest": "Zn", "share": 0.1, "nitrogen": 0.2}, "what": "one cell of amorphous Zr₀.₉Zn₀.₁O₁.₃₈N₀.₃₅", "formula": "Zn4Zr36N14O55", "method": "Quenched from the melt with the learned potential PET-MAD, which also gave the vibrations, and relaxed with its cell in r²SCAN (our DFT code). The gap with vibrations is from one snapshot, so its difference from the gap at rest is noisy. A gap is at Γ. It passes over one filled level for every 20 anions, and up to as many empty ones that are spread over fewer than ten atoms. The optical permittivity is from r²SCAN in VASP.", "check_against_measurements": {"summary": "This method failed its check, against internal photoemission from one group on 12 channels and photoemission from seven groups on silicon. Between channels, a change in the insulator's conduction edge over the channel's valence edge was 0.68 eV off (root mean square), where 0.5 was allowed and predicting no change gives 0.70. A change of insulator was 0.69 eV off for electrons, against 0.64, and 0.87 for holes, against 0.92. Without silica, both were about twice as far off as predicting no change. Against internal photoemission, the conduction edges of insulators other than silica lay 0.5 eV too low on silicon, on average, and 0.5 eV too high on germanium. Barriers for holes were 0.7 eV too high on average, and Al₂O₃'s and HfO₂'s on silicon 0.9 to 2.3 eV too high. Nine of the alloy channels weren't compared, SiGe among them. The channel's gap, which the barrier for electrons subtracts, is unchecked, as are the density, the permittivity and the bonds.", "properties": {}}, "caveats": ["By our own rule, a cell is partly crystallised if its cations' strongest Bragg peak is over half a perfect crystal's. Glassy ones have 0.15 to 0.4 of it, and some lie between.", "The hybrid's gaps of these glasses can miss those of real films by about 2 eV either way. Silica's is 9.9 eV against a measured 8.9 (Afanas'ev and Stesmans, 2000)."], "quench_ps": 13.8, "partly_crystallised": false, "density_g_cm3": 5.295, "optical_permittivity_zz": 5.134, "gap_ev": {"r2scan": 3.311, "hse06": 4.21, "dielectric_dependent_pbe0": 4.501, "dielectric_dependent_pbe0_with_vibrations": 4.114}, "cations": {"Zn": {"anions_around": 4.25, "median_bond_angstrom": 2.028}, "Zr": {"anions_around": 6.111, "median_bond_angstrom": 2.128}}, "largest_force_left_ev_angstrom": 0.021, "structure_from_learned_potential": {"lattice_angstrom": [[11.321, 0.0, 0.0], [0.0, 11.321, 0.0], [0.0, 0.0, 11.321]], "sites_fractional": [["Zr", 0.0324, 0.4792, 0.3207], ["Zn", 0.7434, 0.5036, 0.097], ["Zr", 0.8316, 0.0643, 0.6511], ["O", 0.7945, 0.6634, 0.1004], ["Zr", 0.2815, 0.023, 0.7162], ["O", 0.2048, 0.1866, 0.0749], ["Zr", 0.6215, 0.151, 0.0892], ["O", 0.4893, 0.0948, 0.4008], ["O", 0.9176, 0.7483, 0.6484], ["N", 0.1996, 0.859, 0.7389], ["O", 0.5672, 0.3325, 0.8144], ["Zr", 0.4936, 0.4368, 0.0784], ["O", 0.4627, 0.5677, 0.7648], ["N", 0.2017, 0.5248, 0.3957], ["O", 0.0216, 0.4726, 0.6858], ["O", 0.063, 0.9921, 0.9713], ["Zr", 0.9203, 0.3208, 0.0785], ["O", 0.4461, 0.6107, 0.0193], ["Zn", 0.379, 0.8292, 0.1915], ["Zr", 0.0854, 0.5108, 0.8559], ["Zn", 0.3534, 0.9293, 0.498], ["Zr", 0.1285, 0.1564, 0.9106], ["N", 0.6997, 0.7231, 0.7679], ["O", 0.0984, 0.7816, 0.0785], ["O", 0.2436, 0.7162, 0.2437], ["N", 0.0641, 0.3394, 0.4858], ["O", 0.6676, 0.5921, 0.4471], ["Zr", 0.1878, 0.862, 0.9332], ["Zr", 0.6429, 0.1945, 0.4241], ["O", 0.2835, 0.0255, 0.9045], ["N", 0.4058, 0.8669, 0.3482], ["Zr", 0.5561, 0.7467, 0.414], ["N", 0.2687, 0.0739, 0.5359], ["O", 0.4985, 0.2678, 0.121], ["Zr", 0.0807, 0.1487, 0.545], ["O", 0.1324, 0.8175, 0.4382], ["Zr", 0.0881, 0.8332, 0.2663], ["O", 0.1435, 0.1434, 0.7317], ["Zr", 0.8562, 0.0575, 0.2933], ["O", 0.5636, 0.2018, 0.5853], ["Zr", 0.5713, 0.1494, 0.765], ["Zr", 0.5661, 0.6562, 0.8906], ["O", 0.196, 0.9881, 0.2405], ["O", 0.947, 0.1396, 0.1531], ["O", 0.2091, 0.6481, 0.592], ["N", 0.4167, 0.7872, 0.5767], ["Zr", 0.9751, 0.6539, 0.0742], ["Zr", 0.3717, 0.4456, 0.3515], ["O", 0.709, 0.1685, 0.2594], ["O", 0.4332, 0.6057, 0.3903], ["O", 0.5033, 0.3275, 0.3945], ["O", 0.7483, 0.2717, 0.0231], ["Zr", 0.1244, 0.168, 0.2423], ["O", 0.9018, 0.4305, 0.9321], ["O", 0.8729, 0.8419, 0.9966], ["O", 0.7782, 0.4719, 0.6909], ["O", 0.0129, 0.1108, 0.3756], ["O", 0.7786, 0.0754, 0.4636], ["O", 0.1286, 0.3401, 0.9131], ["N", 0.3336, 0.8276, 0.0345], ["O", 0.6644, 0.0058, 0.6781], ["O", 0.2414, 0.4882, 0.7513], ["Zr", 0.9042, 0.3839, 0.5749], ["O", 0.6091, 0.482, 0.2138], ["O", 0.7592, 0.3318, 0.457], ["Zr", 0.5689, 0.8523, 0.6782], ["Zr", 0.2739, 0.6435, 0.0743], ["Zr", 0.8891, 0.0277, 0.9841], ["N", 0.5915, 0.0735, 0.93], ["O", 0.4753, 0.0225, 0.1308], ["O", 0.8926, 0.5233, 0.4495], ["O", 0.8683, 0.969, 0.807], ["O", 0.2846, 0.2084, 0.3239], ["O", 0.9902, 0.997, 0.5892], ["Zr", 0.3159, 0.6947, 0.7284], ["Zr", 0.2767, 0.6998, 0.4288], ["Zr", 0.3957, 0.215, 0.5214], ["Zr", 0.3752, 0.0497, 0.2741], ["O", 0.9543, 0.1858, 0.9285], ["N", 0.6719, 0.7972, 0.5405], ["O", 0.759, 0.0061, 0.1165], ["O", 0.9738, 0.6581, 0.8837], ["N", 0.3384, 0.4713, 0.1735], ["N", 0.1184, 0.5338, 0.0457], ["O", 0.5984, 0.813, 0.9998], ["O", 0.9284, 0.2132, 0.6257], ["O", 0.3633, 0.3841, 0.9477], ["Zr", 0.7245, 0.825, 0.1214], ["Zr", 0.7357, 0.4662, 0.3449], ["Zn", 0.0713, 0.8416, 0.6098], ["Zr", 0.4618, 0.9448, 0.9478], ["N", 0.8637, 0.4414, 0.2069], ["O", 0.2217, 0.6729, 0.8897], ["O", 0.9187, 0.8953, 0.2574], ["O", 0.647, 0.498, 0.9542], ["N", 0.0807, 0.3413, 0.2044], ["O", 0.641, 0.8009, 0.2699], ["Zr", 0.7462, 0.3704, 0.8407], ["Zr", 0.3976, 0.392, 0.7787], ["O", 0.0127, 0.6541, 0.2546], ["O", 0.457, 0.996, 0.7512], ["Zr", 0.1734, 0.4638, 0.5715], ["Zr", 0.7678, 0.657, 0.5929], ["Zr", 0.8625, 0.7858, 0.8186], ["Zr", 0.2134, 0.3729, 0.076], ["O", 0.751, 0.207, 0.7617], ["O", 0.3344, 0.3829, 0.5508], ["O", 0.4569, 0.7896, 0.8235], ["O", 0.3829, 0.218, 0.7184]]}, "structure_after_r2scan": {"lattice_angstrom": [[11.25, 0.236, -0.118], [0.236, 11.417, -0.229], [-0.118, -0.229, 11.296]], "sites_fractional": [["Zr", 0.0018, 0.4968, 0.3221], ["Zn", 0.7458, 0.5155, 0.1055], ["Zr", 0.83, 0.0606, 0.6569], ["O", 0.8031, 0.6667, 0.0987], ["Zr", 0.2814, 0.0231, 0.718], ["O", 0.1978, 0.1986, 0.0851], ["Zr", 0.6163, 0.1486, 0.099], ["O", 0.4891, 0.1131, 0.3984], ["O", 0.9215, 0.759, 0.647], ["N", 0.207, 0.8612, 0.7387], ["O", 0.5611, 0.3248, 0.839], ["Zr", 0.4954, 0.429, 0.0501], ["O", 0.4678, 0.5611, 0.7555], ["N", 0.1989, 0.5094, 0.3914], ["O", 0.0271, 0.4733, 0.6872], ["O", 0.0645, 0.9959, 0.9702], ["Zr", 0.9023, 0.3156, 0.1064], ["O", 0.4498, 0.6108, 0.0083], ["Zn", 0.4519, 0.8248, 0.1742], ["Zr", 0.1018, 0.5185, 0.8499], ["Zn", 0.326, 0.9126, 0.4859], ["Zr", 0.1236, 0.1628, 0.9186], ["N", 0.7009, 0.7173, 0.7455], ["O", 0.1089, 0.7925, 0.0794], ["O", 0.2414, 0.7191, 0.2455], ["N", 0.0713, 0.3209, 0.4965], ["O", 0.662, 0.591, 0.444], ["Zr", 0.1972, 0.8678, 0.9359], ["Zr", 0.6479, 0.1967, 0.4387], ["O", 0.2879, 0.0273, 0.9074], ["N", 0.4121, 0.882, 0.3376], ["Zr", 0.5419, 0.74, 0.407], ["N", 0.2657, 0.0704, 0.5372], ["O", 0.489, 0.2699, 0.1177], ["Zr", 0.0743, 0.1459, 0.555], ["O", 0.152, 0.8317, 0.4381], ["Zr", 0.1129, 0.8602, 0.2635], ["O", 0.1391, 0.1388, 0.7397], ["Zr", 0.8629, 0.0573, 0.2981], ["O", 0.5566, 0.2148, 0.592], ["Zr", 0.5691, 0.1416, 0.7698], ["Zr", 0.5699, 0.6481, 0.8788], ["O", 0.1981, 0.0121, 0.2419], ["O", 0.9496, 0.1422, 0.1653], ["O", 0.1988, 0.6487, 0.588], ["N", 0.4168, 0.777, 0.5639], ["Zr", 0.9823, 0.6725, 0.0671], ["Zr", 0.3682, 0.427, 0.3305], ["O", 0.7088, 0.1681, 0.2679], ["O", 0.4255, 0.5935, 0.3819], ["O", 0.5361, 0.3492, 0.3795], ["O", 0.7364, 0.2596, 0.0344], ["Zr", 0.1249, 0.195, 0.2617], ["O", 0.8812, 0.4269, 0.9726], ["O", 0.8785, 0.839, 0.9969], ["O", 0.7866, 0.4366, 0.7145], ["O", 0.0203, 0.1068, 0.3792], ["O", 0.7828, 0.0732, 0.4673], ["O", 0.1244, 0.3444, 0.9048], ["N", 0.3442, 0.8332, 0.041], ["O", 0.6606, 0.0012, 0.669], ["O", 0.2483, 0.4987, 0.743], ["Zr", 0.9012, 0.382, 0.5843], ["O", 0.5956, 0.4891, 0.1925], ["O", 0.7628, 0.3318, 0.4646], ["Zr", 0.5676, 0.8483, 0.6676], ["Zr", 0.2809, 0.6514, 0.0752], ["Zr", 0.8895, 0.029, 0.9858], ["N", 0.5902, 0.068, 0.9341], ["O", 0.4894, 0.0118, 0.1345], ["O", 0.9013, 0.5356, 0.477], ["O", 0.8638, 0.9645, 0.8124], ["O", 0.2939, 0.2379, 0.3358], ["O", 0.9886, 0.9929, 0.5942], ["Zr", 0.3156, 0.6921, 0.7225], ["Zr", 0.2649, 0.6753, 0.4209], ["Zr", 0.3842, 0.2064, 0.5246], ["Zr", 0.3807, 0.0423, 0.2725], ["O", 0.9472, 0.1883, 0.9374], ["N", 0.6698, 0.8041, 0.5192], ["O", 0.7647, 0.0028, 0.1221], ["O", 0.9698, 0.6515, 0.8773], ["N", 0.3395, 0.4749, 0.1609], ["N", 0.126, 0.5482, 0.0381], ["O", 0.6111, 0.8093, 0.9847], ["O", 0.9188, 0.2116, 0.6333], ["O", 0.3488, 0.3935, 0.9341], ["Zr", 0.7267, 0.8257, 0.1174], ["Zr", 0.6854, 0.4477, 0.3445], ["Zn", 0.0758, 0.8413, 0.6133], ["Zr", 0.4664, 0.9416, 0.9417], ["N", 0.839, 0.434, 0.2363], ["O", 0.2249, 0.681, 0.8853], ["O", 0.9335, 0.8949, 0.2578], ["O", 0.6497, 0.4994, 0.9508], ["N", 0.0691, 0.3577, 0.2031], ["O", 0.6114, 0.7788, 0.2402], ["Zr", 0.75, 0.3543, 0.8596], ["Zr", 0.4008, 0.3878, 0.7664], ["O", 0.0058, 0.6487, 0.2479], ["O", 0.4591, 0.9901, 0.7509], ["Zr", 0.1723, 0.4584, 0.5676], ["Zr", 0.7773, 0.6712, 0.5707], ["Zr", 0.8594, 0.7824, 0.8144], ["Zr", 0.2045, 0.384, 0.073], ["O", 0.7459, 0.1888, 0.7747], ["O", 0.3412, 0.3787, 0.5634], ["O", 0.459, 0.7857, 0.8142], ["O", 0.3798, 0.2091, 0.723]]}, "run_times": ["r²SCAN and HSE06 on the channel's crystal in our DFT code (8 atoms): 26 s on 16 vCPUs (Intel Xeon).", "melt, quench and vibrations of the glass with PET-MAD, 6 runs (109 atoms): 1,376 to 2,894 s each on 4 vCPUs (AMD EPYC, Intel Xeon).", "r²SCAN relaxation of the glass in our DFT code, 6 runs (109 atoms): 301 to 935 s each on 16 vCPUs (Intel Xeon).", "levels of the glass in our DFT code, once with HSE06 and twice with dielectric-dependent PBE0, 6 runs (109 atoms): 356 to 609 s each on 16 vCPUs (AMD EPYC, Intel Xeon).", "melt and quench of the insulator on the channel with PET-MAD, 10 runs (217 atoms): 584 to 1,209 s each on 16 vCPUs (AMD EPYC, Intel Xeon).", "r²SCAN relaxation of the stack in our DFT code, 10 runs (217 atoms): 123 to 539 s each on 16 vCPUs (Intel Xeon)."]}